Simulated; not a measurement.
{"formula": "Hf4Zr4In3", "space_group": "Immm", "property": "optical response and colour of a metal", "method": {"name": "r²SCAN", "program": "dft", "known_error": "In our tests on 21 metals, its reflectance near 633 nm missed the measured one by 4 percentage points in the median, but by 19 to 28 in copper, TiN and AuAl₂, and in an earlier test by 38 in VN."}, "notes": ["The spectrum is that of independent particles, without local fields or spin–orbit coupling. The free electrons' damping isn't calculated, but taken as 0.1 eV. The transitions between bands are smeared by 0.1 eV, and their lifetimes, which would smooth peaks and dips, are left out.", "A reflectance is a flat surface's at normal incidence, and the colour is that of its mirror reflection in daylight. They and ε are means over polarisations. The film is free-standing and has that mean ε, and the sunlight is AM1.5G. The sphere is far smaller than the wavelength, and a value for a range is a mean over photon energy.", "The lowest plasmon is taken as the first energy at which ε₁ rises through zero with an ε₂ under 2, or under 5 if that zero is sharp. The strongest peak of energy loss can lie far higher. Over 8 eV ε₁ often grazes zero, so the plasmon can be many eV wide, and another zero could have counted. Its energy hasn't been tested against measurement."], "structure": {"cell": {"a": 3.303, "b": 4.154, "c": 35.891}, "sites": [["Hf", "4i", 0, 0, 0.0921], ["Hf", "4i", 0, 0, 0.2702], ["Zr", "4i", 0, 0, 0.1822], ["Zr", "4i", 0, 0, 0.4545], ["In", "2a", 0, 0, 0], ["In", "4i", 0, 0, 0.3639]], "relaxed_in": "r²SCAN", "starting_structure": "a calculated one from the Alexandria database"}, "values": {"unscreened_plasma_energy_of_free_electrons_eV": 2.85, "least_unscreened_plasma_energy_over_polarisations_eV": 1.35, "polarisation_of_plasmon_and_onset": "along a", "lowest_plasmon_eV": 15.66, "interband_onset_eV": null, "reflectance_percent": {"450 nm": 49, "550 nm": 52, "633 nm": 55, "650 nm": 56}, "permittivity_at_633_nm": {"ε1": -0.18, "ε2": 22}, "interband_ε2": {"0.5 eV": 54, "0.75 eV": 39, "1 eV": 35, "1.25 eV": 30, "1.5 eV": 26, "2 eV": 21, "3 eV": 17, "5 eV": 8.1}, "plasmonic_quality_−ε1/ε2_at_633_nm": 0.01, "colour_CIELAB": {"L*": 77, "a*": 2, "b*": 3, "C*": 4}, "sunlight_absorbed_by_an_opaque_piece_percent": 44, "daylight_through_a_10_nm_film_percent": 24, "width_of_hyperbolic_range_eV": 0.0, "absorption_of_a_small_sphere_in_water_um2_per_um3": {"400 to 700 nm": 14, "700 to 1350 nm": 4.7}, "mean_interband_ε2_from_800_to_2500_nm": 35}, "ground_state": {"method": "r²SCAN", "program": "dft", "energy_above_hull_meV_per_atom": 47, "magnetic_order": "none"}, "notes_on_the_results": {"notes": ["The free electrons' plasma energy is 2.85 eV (4.1 along a, 2.3 along b and 1.4 along c). The plasmon is given for light polarised along a, where the crystal conducts best. That polarisation's ε₁ first rises through zero at 1.04 eV, but with an ε₂ of 33 that is too damped to count as a plasmon. The lowest zero that is sharp, or has little loss, is the plasmon at 15.66 eV.", "For light polarised along a, the ε₂ of the transitions between bands is already over 1 at 0.3 eV, the lowest energy that is looked at, so no onset is given. A clear window, in which it stays under 1 just above the plasmon, is looked for only where the plasmon lies under 5 eV.", "At 633 nm, by axis, ε is −4.0 + 24i along a, 1.8 + 22i along b and 1.7 + 20i along c. Depending on the polarisation, it reflects 60% along a, 54% along b and 52% along c, a contrast of 7 points by the unrounded values.", "The absorption of a small sphere of it in water has no strong, clear peak between 0.5 and 5 eV, but rises to 64 μm² per μm³ by 5 eV. The sphere's plasmon needs ε₁ near −3.5 and a small ε₂.", "From 1.61 eV to 2.41 eV, ε₁ is negative for one polarisation and positive for another, and that is the widest of several such stretches. But to count as hyperbolic it has to be larger in size than ε₂ in both, and no such range is 0.05 eV wide. Within that stretch it comes nearest at 2.29 eV, where ε is −2.7 + 15i along a, 3.0 + 18i along b and 1.5 + 19i along c."]}, "run_times": {"this_property": ["r²SCAN single point with independent-particle optics (11 atoms, 256 k-points, 128-point k-mesh for the optics, 208 bands, k·p interpolation between the k-points): 4.2 min on 4 vCPUs (Intel Xeon)."]}}